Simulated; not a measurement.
{"formula": "ZrSnSe4", "space_group": "Imm2", "property": "lattice thermal conductivity", "of": {"temperature_K": 300}, "method": {"name": "the phonons' Boltzmann equation with three-phonon, four-phonon and isotope scattering, and wave-like tunnelling between branches, on forces from r²SCAN+rVV10", "program": "The DFT code, phono3py 4.13 and FourPhonon 1.3, with our own scripts for the force constants", "known_error": "In our test of r²SCAN+rVV10 near 300 K on 14 crystals of layers or chains, and none of molecules, it was typically a factor of 1.4 from the measured value, and mostly too high."}, "notes": ["The crystal is taken as perfectly ordered, and any mixing of its elements on one kind of site, as in a solid solution, would usually lower the conductivity, and greatly if their masses differ widely.", "The conductivity is a mean over directions, for the perfect lattice as it is at 0 K, whether or not that survives to this temperature.", "The force constants were fitted to the forces in 244 randomly displaced supercells, with Born charges found by perturbation theory with r²SCAN.", "Across weak bonds the value is the least sure: in three layered crystals, other random supercells moved it by 11 to 24%, and the ratio of the best direction to the worst by up to 37%.", "The strongest bonds set the cubic forces' share, which says little of a loosely held atom.", "The carriers' medians are weighted by the heat that each mode carries, and that of the free path needn't be the product of the other two. These medians follow whichever modes still carry the heat, so more scattering can raise them.", "The carriers' speed along a direction is only its part that way, and the figures that name no direction are of the mean.", "Branches are counted from the lowest at each wavevector.", "The phonons' mesh has 2,210 wavevectors, and a listed mode's share of the heat is that of all its equivalent wavevectors together. The modes nearest Γ also stand for the longer waves that the mesh misses, so their shares, and those of the lowest frequencies, depend on the mesh.", "Tunnelling between branches is in the conductivity, and is left out of the shares of the heat and of the medians.", "An element's sites are numbered in the order in which the structure lists them.", "Wavevectors q are in the reciprocal axes of the conventional cell.", "The values leave out spin–orbit coupling."], "caution": "Some of these results are doubtful; see the notes after them.", "structure": {"cell": {"a": 3.801, "b": 5.611, "c": 14.906}, "sites": [["Zr", "2a", 0, 0, 0], ["Sn", "2a", 0, 0, 0.317], ["Se", "2b", 0, 0.5, 0.3698], ["Se", "2b", 0, 0.5, 0.946], ["Se", "4d", 0, 0.2901, 0.6108]], "relaxed_in": "r²SCAN+rVV10", "starting_structure": "a calculated one, made by putting other elements into a structure from the Materials Project or the Crystallography Open Database and relaxing it with the learned potential PET-OMat"}, "values": {"conductivity_W_per_m_K": 3.1, "conductivity_by_axis_W_per_m_K": {"a": 5.3, "b": 3.1, "c": 0.87}, "isotopically_pure_conductivity_W_per_m_K": 3.1, "conductivity_in_100_nm_grains_W_per_m_K": 2.1, "conductivity_by_axis_within_one_100_nm_grain_W_per_m_K": {"a": 3.5, "b": 2.2, "c": 0.48}, "frequency_below_which_heat_is_carried_in_100_nm_grains_cm-1": {"50%": 46, "90%": 88}, "percent_of_heat_by_the_lowest_three_branches_in_100_nm_grains": 72, "lattice_thermal_diffusivity_mm2_per_s": 2.1, "isochoric_heat_capacity_MJ_per_m3_K": 1.5, "heat_carriers": {"median_free_path_nm": 31, "median_speed_km_per_s": 1.9, "median_lifetime_ps": 14, "percent_of_heat_capacity_that_carries_half_the_heat": 1.4}, "heat_carriers_along_the_best_direction": {"median_speed_km_per_s": 1.9, "median_lifetime_ps": 13, "percent_of_heat_capacity_that_carries_half_the_heat": 0.98}, "heat_carriers_along_the_worst_direction": {"median_speed_km_per_s": 1.3, "median_lifetime_ps": 37, "percent_of_heat_capacity_that_carries_half_the_heat": 0.13}, "frequency_below_which_heat_is_carried_cm-1": {"50%": 36, "90%": 81}, "percent_of_heat_by_frequency_cm-1": {"0 to 10": 6, "10 to 20": 16, "20 to 30": 21, "30 to 40": 12, "40 to 50": 13, "50 to 60": 9, "60 to 70": 7, "70 to 80": 6, "80 to 90": 4, "90 to 100": 1, "over 100": 5}, "percent_of_heat_by_branch": {"1": 27, "2": 25, "3": 29, "4": 3, "5": 5, "6": 5, "7 to 18": 6}, "modes_that_carry_the_most_heat": [{"branch": 3, "at": "q = (1/17, 0, 0)", "equivalent_wavevectors": 2, "frequency_cm-1": 21, "speed_km_per_s": 4.0, "lifetime_ps": 110, "percent_of_heat": 3.1}, {"branch": 2, "at": "q = (0, 1/13, 0)", "equivalent_wavevectors": 2, "frequency_cm-1": 9, "speed_km_per_s": 2.0, "lifetime_ps": 480, "percent_of_heat": 2.7}, {"branch": 3, "at": "q = (1/17, 1/13, 1/5)", "equivalent_wavevectors": 8, "frequency_cm-1": 27, "speed_km_per_s": 3.6, "lifetime_ps": 40, "percent_of_heat": 2.4}, {"branch": 3, "at": "q = (1/17, 0, 1/5)", "equivalent_wavevectors": 4, "frequency_cm-1": 24, "speed_km_per_s": 3.8, "lifetime_ps": 58, "percent_of_heat": 2.2}, {"branch": 3, "at": "q = (1/17, 1/13, 0)", "equivalent_wavevectors": 4, "frequency_cm-1": 26, "speed_km_per_s": 3.7, "lifetime_ps": 51, "percent_of_heat": 1.9}, {"branch": 1, "at": "q = (1/17, 0, 1/5)", "equivalent_wavevectors": 4, "frequency_cm-1": 11, "speed_km_per_s": 2.0, "lifetime_ps": 170, "percent_of_heat": 1.9}, {"branch": 2, "at": "q = (1/17, 0, 0)", "equivalent_wavevectors": 2, "frequency_cm-1": 11, "speed_km_per_s": 2.1, "lifetime_ps": 260, "percent_of_heat": 1.9}, {"branch": 3, "at": "q = (0, 0, 1/5)", "equivalent_wavevectors": 2, "frequency_cm-1": 10, "speed_km_per_s": 2.3, "lifetime_ps": 180, "percent_of_heat": 1.3}], "heat_capacity_weighted_anharmonic_linewidth_percent_of_frequency": 3.2, "cubic_forces_at_classical_thermal_displacements_percent_of_harmonic": 19, "four_phonon_percent_of_heat_carrying_phonons_scattering": 10, "tunnelling_percent_of_conductivity": 3}, "ground_state": {"method": "r²SCAN+rVV10", "program": "dft", "energy_above_hull_meV_per_atom": 58, "magnetic_order": "none"}, "notes_on_the_results": {"notes": ["The conductivity would be 15% higher without four-phonon scattering, and 4% lower in the relaxation-time approximation.", "Our own correction for the longest sound waves, which phono3py's mesh samples poorly, gives 10% of the conductivity.", "The grains' walls are taken to scatter every phonon. The conductivity in grains includes 0.10 W/(m K) of tunnelling, which was calculated again with the walls' scattering added to the modes' widths. The values by axis within one grain include tunnelling.", "Tunnelling isn't calculated again for the mean values without four-phonon scattering and with one isotope of each element, but is held at 0.10 W/(m K).", "By the fitted force constants, the lowest optical mode at Γ is 48 cm⁻¹, moving the atoms mostly along b, with 68% of its kinetic energy on Sn and 22% on Se (20% on Se3); and the lowest mode of the waves that double the cell, at the zone-boundary point q = (0, 0, 1), is 12 cm⁻¹, moving the atoms mostly along b, with 57% of its kinetic energy on Se (25% on Se3 and 16% on Se1), 25% on Sn and 18% on Zr. Under 40 cm⁻¹ the fit can be off by tens of cm⁻¹, and can hide a weak instability. A mode can be low because its atoms are heavy, so these shares needn't show which atom is held most loosely.", "In its harmonic spectrum, by frozen waves, a mode at Γ or on the zone's boundary is too soft, beside the calculation's noise, to be sure of its frequency or that it's real.", "The remaining notes are on the crystal's structure and ground state.", "In r²SCAN+rVV10, a gap as narrow as this crystal's is often half the real one, or less."]}, "run_times": {"this_property": ["Drawing of randomly displaced supercells: 1 s on 4 vCPUs (Intel Xeon).", "r²SCAN+rVV10 single point, 4 runs: from 18 s (18 atoms, 12 k-points) to 26 s (30 atoms, 6 k-points) on 4 vCPUs (AMD EPYC), summing to 88 s.", "r²SCAN+rVV10 single point, 244 runs: from 7 s (18 atoms, 36 k-points) to 31 s (30 atoms, 24 k-points) on 16 vCPUs, summing to 65 min.", "r²SCAN DFPT permittivity and Born charges with their ground state (6 atoms, 200 k-points, 1,350-point k-mesh for the density and further k-points of its own for the field's response): 81 s on 16 vCPUs (AMD EPYC).", "phono3py and FourPhonon, phonon Boltzmann transport with three-phonon scattering and randomly sampled four-phonon processes, after a fit of force constants to given forces (6 atoms, 2,210 three-phonon q-points): 6.2 min on 16 vCPUs (AMD EPYC).", "Together these used 20 vCPU-hours."]}}